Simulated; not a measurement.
{"formula": "GdCoSi2", "space_group": "Cmcm", "property": "altermagnetism and spin splitting", "method": {"name": "r²SCAN", "program": "dft", "known_error": "Its classing of a given order agreed with a second analysis for all 137 antiferromagnets in our tests, so it is as sure as the calculated order and structure."}, "notes": ["The remaining notes are on the crystal's structure and ground state.", "r²SCAN can choose the wrong magnetic order in a metal."], "structure": {"cell": {"a": 4.052, "b": 16.2, "c": 3.983}, "sites": [["Gd", "4c", 0, 0.1082, 0.25], ["Co", "4c", 0, 0.3201, 0.25], ["Si", "4c", 0, 0.457, 0.25], ["Si", "4c", 0, 0.75, 0.25]], "relaxed_in": "r²SCAN", "starting_structure": "a calculated one from the Open Quantum Materials Database"}, "values": {"is_altermagnet": false, "largest_spin_moment_within_a_sphere_μB": 7.08}, "ground_state": {"method": "r²SCAN", "program": "dft", "energy_above_hull_meV_per_atom": 0, "magnetic_order": "antiferromagnetic"}, "notes_on_the_results": {"notes": ["In the calculated order, spins are opposed in all of the Gd–Gd pairs at 3.98 Å and in half at 4.03 Å. The real crystal's pattern can be another.", "It isn't an altermagnet, since a translation takes one spin's atoms to the other's, which makes the two spins' bands the same at every k-point. None of the orders that were searched is one."]}}